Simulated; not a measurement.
{"formula": "GaAlO3", "space_group": "C2/m", "property": "a calculation that gave no result", "of": {"calculation": "a search for hops in a learned potential", "settings": {"ion": "O", "by": "interstitial"}}, "method": {"name": "a search for hops in a learned potential, for the crystal as relaxed in r²SCAN", "program": "UPET 0.3.1, and the DFT code"}, "notes": ["The remaining notes are on the crystal's structure and ground state.", "The gap in r²SCAN is typically 20 to 30% too narrow, by our tests."], "structure": {"cell": {"a": 12.003, "b": 2.954, "c": 5.724, "beta": 104.26}, "sites": [["Ga", "4i", 0.0915, 0, 0.2969], ["Al", "4i", 0.3399, 0, 0.1816], ["O", "4i", 0.1651, 0, 0.6174], ["O", "4i", 0.1751, 0, 0.0611], ["O", "4i", 0.4988, 0, 0.2409]], "relaxed_in": "r²SCAN", "starting_structure": "an ordered model of a disordered alloy, made by putting other elements into a structure from the Materials Project or the Crystallography Open Database and relaxing it with the learned potential PET-OMat"}, "ground_state": {"method": "r²SCAN", "program": "dft", "energy_above_hull_meV_per_atom": 2, "magnetic_order": "none"}, "notes_on_the_results": {"notes": ["No barrier is given for interstitial O, since the search in the learned potential failed to reach the saddle of a hop that may decide the barrier, and a second search, in PET-OMat, gave no sound path either. So DFT had no sound path to calculate. The search ran in the learned potential PET-MAD, in a supercell of 60 atoms that repeats every 8.5 Å, with the crystal's lattice held. The interstitial and its saddles were then relaxed again in a cell of 300 atoms (14.5 Å), whose energies are given. The potential has no notion of charge. The interstitial can rest in several forms. Form A is a pair of O atoms 1.47 Å apart that share one O1 site. Form B, which is 0.16 eV higher, is at (0.27, 0.38, 0.48), with 1 Ga at 1.91 Å and 1 O at 1.49 Å. Form C, which is 0.44 eV higher, is at (0.12, 0.19, 0.07), with 1 Al at 1.87 Å, 1 Ga at 1.87 Å and 1 O at 1.42 Å. Form D, which is 0.60 eV higher, is at (0.20, 0.00, 0.22), with 1 Ga at 1.84 Å, 1 Al at 1.85 Å and 1 O at 1.41 Å. Energies are counted from the interstitial's lowest form. The interstitial's lowest hops are one from form A to form B, of 0.82 Å, with its saddle at 0.32 eV; one from form C to form C, in which 2 atoms move together, by 0.83 and 0.83 Å, at 0.93 eV; one from form A to form A, in which 3 atoms move together, by 1.48, 0.84 and 0.82 Å, at 1.19 eV; one from form B to form D, in which 2 atoms move together, by 2.18 and 1.09 Å, at 1.35 eV; one from form A to form C, in which 3 atoms move together, by 2.48, 0.83 and 0.82 Å, at 1.37 eV. Of 40 candidate hops, 10 were followed to a saddle. As the potential relaxes them, without DFT, the hops that it followed to a saddle cross the crystal along b at 1.19 eV, which is at best an upper limit. That figure doesn't count as a value. As the potential relaxes it, a form of the interstitial has equivalent places 0.7 Å apart, which the search counts as one. No saddle was sought for the step between them, so if the path needs that step, the barrier may be higher. Halfway along, and roughly relaxed by the potential in the smaller cell, one hop whose saddle wasn't reached lies at 0.49 eV. The search broke down there, so that is no result. Its band had its highest image at 4.67 eV when given up, which is no result either. The search was then repeated with PET-OMat as the potential. As the potential relaxes them, without DFT, the hops that it followed to a saddle cross the crystal along b at 0.92 eV, which is at best an upper limit. That figure doesn't count as a value. Halfway along, and roughly relaxed by the potential in the smaller cell, 2 hops whose saddles weren't reached lie at 0.40 eV (though its saddle is probably over 0.53) and 0.62 eV. The search broke down there, so that is no result. Their bands had their highest images at 7.44 eV and 23.13 eV when given up, which is no result either. Every barrier, place, length and energy here, but the perfect crystal's, comes from structures that the learned potential relaxed and DFT didn't. Fixed settings of the search for hops, unless a run says otherwise: BFGS relaxes the defect's forms to 0.015 eV/Å or for 150 steps, whichever comes first. A band starts with 5 to 9 images between its ends, and has springs of 1 eV/Å² and the improved tangent. FIRE moves it to 0.3 eV/Å or for 25 steps, and then, with its top image climbing and looser limits for the others, to 0.04 eV/Å or for 80 steps. A band that passes a resting place is split there. A top image that hasn't settled is then moved on its own, by BFGS. A hop is given up if its ends relax to other places, if over 0.12 eV/Å is left on its top image, or if an atom jumps over 2.2 Å between images. In a larger cell BFGS relaxes each form and saddle to 0.01 eV/Å or for 110 steps, with a saddle kept from moving along its band. Any band still running 120 minutes into the search is stopped, and so is any relaxation at 180 minutes. Within one search, any second potential only recalculates the energies, with no atom moved, and its figures aren't given here."]}, "run_times": {"this_calculation": ["The learned potential PET-MAD, relaxations and nudged elastic bands for an interstitial's hops (61 atoms, at least 10 paths, minima and saddles relaxed again with 301 atoms): 75 min on 16 vCPUs (Intel Xeon).", "The learned potential PET-OMat, relaxations and nudged elastic bands for an interstitial's hops (61 atoms, at least 11 paths, minima and saddles relaxed again with 301 atoms): 69 min on 16 vCPUs (Intel Xeon).", "Together these used 38 vCPU-hours."]}}